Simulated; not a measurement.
{"series": "Ir(CH2CCH2)* → Ir* + CH2CCH2* on IrSi(011)", "what_changes": "the layer that covers the face", "about": "These values are gathered from the members' own records, and the series may have further members that aren't given here. A pair of members is compared in the methods that have both. The methods disagree on it if two put it in opposite orders, each by more than any stated margin, and it's otherwise too close to tell if one is within that margin. Signs are counted likewise. A percentage is null where the mean size is within the margin. Agreement between methods doesn't show that they're right.", "quantities": [{"quantity": "the top above the reactants, in eV", "methods_and_checks": ["Plane-wave PAW DFT. rev-vdW-DF2 made the structures and vibrations, from starts that learned potentials proposed, and r²SCAN+rVV10, optB88-vdW and RPBE are single points on those structures. optB88-vdW is close kin to rev-vdW-DF2, so their agreement shows little. RPBE has no dispersion, so it binds large fragments too weakly, to the slab and to each other. A star marks what is adsorbed. Energies are electronic, with no zero-point energy unless they say so. PET-MAD ran with D3 dispersion. A covered cell keeps its whole layer, and no barrier to getting through that is counted. Against 15 barriers of small molecules on Ru, Rh, Ir and NiAl, derived from measurements (three are those of functionals that match molecular beams, one of them RPBE), the mean absolute error was 0.41 eV (46% of the mean size) in rev-vdW-DF2, 0.50 (55%) in r²SCAN+rVV10, 0.35 (39%) in optB88-vdW and 0.16 (18%) in RPBE. On average rev-vdW-DF2 put the 7 from the gas 0.56 eV (77%) too low, the 5 splittings on the surface 0.29 eV (31%) too low and the 3 recombinations 0.28 eV (22%) too high. In rev-vdW-DF2, 29 differences between them of over 0.2 eV (0.87 on average) were 58% off, and 86% had the right sign. So rev-vdW-DF2 missed our pass mark (0.2 eV and 25%, with differences under 50% off and 85% right in sign). RPBE met it. Trends between faces are barely tested. No measured case had a halogen, a precursor or a large ligand, or was on Mo or a silicide. That check is of clean faces. Among spectators only two values were checked, water's binding among O on Ru and CO's barrier to burning among O on Rh (with 0.44 of a layer, against the measured 0.5), and the mean absolute error was 0.18 eV (20% of the mean size) in rev-vdW-DF2, 0.33 (37%) in r²SCAN+rVV10, 0.18 (21%) in optB88-vdW and 0.27 (30%) in RPBE. These are too few for a pass."], "members": [{"member": "none", "rev-vdW-DF2": 1.09, "r²SCAN+rVV10": 1.06, "optB88-vdW": 1.1, "RPBE": 1.03}, {"member": "Si*, 26 in the cell, or 16.5 a nm²", "note": "Its own record lists doubts.", "rev-vdW-DF2": 1.01, "r²SCAN+rVV10": 0.97, "optB88-vdW": 0.87, "RPBE": 0.66}], "agreement": {"margin": 0.05, "all methods but RPBE": {"on_each_member's_sign": {"agree": 2, "disagree": 0}, "on_each_pair's_order": {"agree": 1, "disagree": 0}}, "all methods": {"on_each_member's_sign": {"agree": 2, "disagree": 0}, "on_each_pair's_order": {"agree": 1, "disagree": 0}}, "r²SCAN+rVV10 against rev-vdW-DF2": {"on_each_member's_sign": {"agree": 2, "disagree": 0}, "on_each_pair's_order": {"agree": 1, "disagree": 0}, "mean_difference": -0.035, "mean_absolute_difference_as_percent_of_the_mean_size": 3.3, "mean_absolute_difference_in_changes_between_members_as_percent_of_their_mean_size": 12.5}, "optB88-vdW against rev-vdW-DF2": {"on_each_member's_sign": {"agree": 2, "disagree": 0}, "on_each_pair's_order": {"agree": 1, "disagree": 0}, "mean_difference": -0.065, "mean_absolute_difference_as_percent_of_the_mean_size": 7.1, "mean_absolute_difference_in_changes_between_members_as_percent_of_their_mean_size": 187.5}, "RPBE against rev-vdW-DF2": {"on_each_member's_sign": {"agree": 2, "disagree": 0}, "on_each_pair's_order": {"agree": 1, "disagree": 0}, "mean_difference": -0.205, "mean_absolute_difference_as_percent_of_the_mean_size": 19.5, "mean_absolute_difference_in_changes_between_members_as_percent_of_their_mean_size": 362.5}}}]}